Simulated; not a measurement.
{"series": "Wet etching of Si(SiH₃)₃–F, with 3 further water molecules", "what_changes": "the etchant", "about": "These values are gathered from the members' own records, and the series may have further members that aren't given here. A pair of members is compared in the methods that have both. The methods disagree on it if two put it in opposite orders, each by more than any stated margin, and it's otherwise too close to tell if one is within that margin. Signs are counted likewise. A percentage is null where the mean size is within the margin. Agreement between methods doesn't show that they're right.", "quantities": [{"quantity": "the free-energy barrier at 25 °C, in kJ/mol, as the largest rise from the separate reactants, their complex or an intermediate", "methods_and_checks": ["Each cluster is a free molecule, whose name gives the bond that breaks after a dash, or as atoms 1 and 2 of its SMILES, and one step's rate isn't a film's etch rate. The functionals' values are def2-TZVPD single points by PySCF 2.15.1, in SMD water unless another continuum is named, on B3LYP-D4's structures, which a learned potential proposed, and with B3LYP-D4's vibrations. Any CCSD(T) is Psi4 1.11's DLPNO, with MP2's correction to the basis limit and ωB97M-V's solvation. The separate reactants are the cluster alone, and the etchant with its waters, each at 1 mol/L but for water, which is pure. Every method's barrier is along the path whose top is the lowest found by ωB97M-V, though it may start from a minimum beside that path, and every method's highest free energy is on that same path, which needn't be the lowest by the other methods. These calculations missed their check against measurements. ωB97M-V's barriers are 13 kJ/mol (17%) off on average for molecules in water, and order 49 of 53 clearly different pairs rightly, but its differences are about as far off as the measured ones are large. Against films' etch rates it's 27 kJ/mol (30%) off for Si, Ge and their compounds, and 44 (54%) too low for metals' oxides. It orders only 24 of 35 clear pairs of films rightly, and wrongly makes nitride faster than silica in dilute HF, and Ge slower than Si in H₂O₂.", {"for": ["OH⁻", "H₃O⁺ (hydrolysis)", "water, helped by HF", "water, helped by F⁻", "water, helped by H₃PO₄", "water, helped by NH₃", "water, helped by NH₄⁺"], "about": "Water's own path also runs in such a bath, so a barrier above water's doesn't mean that this etchant slows the step."}, {"for": ["H₃O⁺ (hydrolysis)"], "about": "H₃O⁺ has to stay beside the bond, and one of its own few waters attacks, so its barrier is probably higher than in a bath. "}], "members": [{"member": "water", "note": "Associative.", "ωB97M-V": 77.9, "PBE0-D3(BJ)": 73.5, "r²SCAN-D4": 66.7, "LC-ωPBE-D3(BJ)": 75.4, "CCSD(T)": 96.7, "ωB97M-V in C-PCM": 89.4}, {"member": "OH⁻", "note": "Associative. Its record lists a doubt.", "ωB97M-V": 19.3, "PBE0-D3(BJ)": 25.5, "r²SCAN-D4": 21.9, "LC-ωPBE-D3(BJ)": 23.0, "CCSD(T)": 28.2, "ωB97M-V in C-PCM": 19.2}, {"member": "H₃O⁺ (hydrolysis)", "note": "Direct. Its record lists a doubt.", "PBE0-D3(BJ)": 89.3, "r²SCAN-D4": 91.5, "LC-ωPBE-D3(BJ)": 87.8, "CCSD(T)": 97.5, "ωB97M-V in C-PCM": 106.8}, {"member": "water, helped by HF", "note": "Associative.", "ωB97M-V": 68.3, "PBE0-D3(BJ)": 72.1, "r²SCAN-D4": 68.5, "LC-ωPBE-D3(BJ)": 66.2, "CCSD(T)": 88.1, "ωB97M-V in C-PCM": 80.1}, {"member": "water, helped by F⁻", "note": "Associative.", "ωB97M-V": 70.7, "PBE0-D3(BJ)": 69.6, "r²SCAN-D4": 66.2, "LC-ωPBE-D3(BJ)": 74.8, "ωB97M-V in C-PCM": 60.9}, {"member": "H₃PO₄", "note": "Associative.", "ωB97M-V": 61.3, "PBE0-D3(BJ)": 65.6, "r²SCAN-D4": 64.2, "LC-ωPBE-D3(BJ)": 57.4, "ωB97M-V in C-PCM": 65.5}, {"member": "water, helped by H₃PO₄", "note": "Direct.", "ωB97M-V": 73.5, "PBE0-D3(BJ)": 73.9, "r²SCAN-D4": 68.8, "LC-ωPBE-D3(BJ)": 66.6, "ωB97M-V in C-PCM": 83.2}, {"member": "NH₃", "note": "Associative.", "ωB97M-V": 76.2, "PBE0-D3(BJ)": 75.4, "r²SCAN-D4": 76.8, "LC-ωPBE-D3(BJ)": 73.2, "CCSD(T)": 88.7, "ωB97M-V in C-PCM": 80.6}, {"member": "water, helped by NH₃", "note": "Associative.", "ωB97M-V": 33.2, "PBE0-D3(BJ)": 35.3, "r²SCAN-D4": 29.3, "LC-ωPBE-D3(BJ)": 33.8, "ωB97M-V in C-PCM": 37.1}, {"member": "water, helped by NH₄⁺", "note": "Direct.", "ωB97M-V": 88.6, "PBE0-D3(BJ)": 86.2, "r²SCAN-D4": 75.9, "LC-ωPBE-D3(BJ)": 85.5, "ωB97M-V in C-PCM": 103.6}, {"member": "HO₂⁻, keeping its O–O bond", "note": "Associative. Its record lists a doubt.", "ωB97M-V": 45.5, "PBE0-D3(BJ)": 52.7, "LC-ωPBE-D3(BJ)": 53.8, "CCSD(T)": 54.4, "ωB97M-V in C-PCM": 41.9}]}, {"quantity": "the path's highest free energy above the separate reactants at 25 °C, in kJ/mol", "methods_and_checks": ["Each cluster is a free molecule, whose name gives the bond that breaks after a dash, or as atoms 1 and 2 of its SMILES, and one step's rate isn't a film's etch rate. The functionals' values are def2-TZVPD single points by PySCF 2.15.1, in SMD water unless another continuum is named, on B3LYP-D4's structures, which a learned potential proposed, and with B3LYP-D4's vibrations. Any CCSD(T) is Psi4 1.11's DLPNO, with MP2's correction to the basis limit and ωB97M-V's solvation. The separate reactants are the cluster alone, and the etchant with its waters, each at 1 mol/L but for water, which is pure. Every method's barrier is along the path whose top is the lowest found by ωB97M-V, though it may start from a minimum beside that path, and every method's highest free energy is on that same path, which needn't be the lowest by the other methods. These calculations missed their check against measurements. ωB97M-V's barriers are 13 kJ/mol (17%) off on average for molecules in water, and order 49 of 53 clearly different pairs rightly, but its differences are about as far off as the measured ones are large. Against films' etch rates it's 27 kJ/mol (30%) off for Si, Ge and their compounds, and 44 (54%) too low for metals' oxides. It orders only 24 of 35 clear pairs of films rightly, and wrongly makes nitride faster than silica in dilute HF, and Ge slower than Si in H₂O₂.", {"for": ["OH⁻", "H₃O⁺ (hydrolysis)", "water, helped by HF", "water, helped by F⁻", "water, helped by H₃PO₄", "water, helped by NH₃", "water, helped by NH₄⁺"], "about": "Water's own path also runs in such a bath, so a barrier above water's doesn't mean that this etchant slows the step."}, {"for": ["H₃O⁺ (hydrolysis)"], "about": "H₃O⁺ has to stay beside the bond, and one of its own few waters attacks, so its barrier is probably higher than in a bath. "}], "members": [{"member": "water", "ωB97M-V": 77.9, "PBE0-D3(BJ)": 73.5, "r²SCAN-D4": 66.7, "LC-ωPBE-D3(BJ)": 75.4, "CCSD(T)": 96.7, "ωB97M-V in C-PCM": 89.4}, {"member": "OH⁻", "ωB97M-V": 19.3, "PBE0-D3(BJ)": 25.5, "r²SCAN-D4": 21.9, "LC-ωPBE-D3(BJ)": 23.0, "CCSD(T)": 28.2, "ωB97M-V in C-PCM": 19.2}, {"member": "H₃O⁺ (hydrolysis)", "PBE0-D3(BJ)": 89.3, "r²SCAN-D4": 91.5, "LC-ωPBE-D3(BJ)": 87.8, "CCSD(T)": 97.5, "ωB97M-V in C-PCM": 106.8}, {"member": "water, helped by HF", "ωB97M-V": 68.3, "PBE0-D3(BJ)": 72.1, "r²SCAN-D4": 68.5, "LC-ωPBE-D3(BJ)": 66.2, "CCSD(T)": 88.1, "ωB97M-V in C-PCM": 80.1}, {"member": "water, helped by F⁻", "ωB97M-V": 70.7, "PBE0-D3(BJ)": 69.6, "r²SCAN-D4": 66.2, "LC-ωPBE-D3(BJ)": 74.8, "ωB97M-V in C-PCM": 60.9}, {"member": "H₃PO₄", "ωB97M-V": 61.3, "PBE0-D3(BJ)": 65.6, "r²SCAN-D4": 64.2, "LC-ωPBE-D3(BJ)": 57.4, "ωB97M-V in C-PCM": 65.5}, {"member": "water, helped by H₃PO₄", "ωB97M-V": 73.5, "PBE0-D3(BJ)": 73.9, "r²SCAN-D4": 68.8, "LC-ωPBE-D3(BJ)": 66.6, "ωB97M-V in C-PCM": 83.2}, {"member": "NH₃", "ωB97M-V": 76.2, "PBE0-D3(BJ)": 75.4, "r²SCAN-D4": 76.8, "LC-ωPBE-D3(BJ)": 73.2, "CCSD(T)": 88.7, "ωB97M-V in C-PCM": 80.6}, {"member": "water, helped by NH₃", "ωB97M-V": 33.2, "PBE0-D3(BJ)": 35.3, "r²SCAN-D4": 29.3, "LC-ωPBE-D3(BJ)": 33.8, "ωB97M-V in C-PCM": 37.1}, {"member": "water, helped by NH₄⁺", "ωB97M-V": 88.6, "PBE0-D3(BJ)": 86.2, "r²SCAN-D4": 75.9, "LC-ωPBE-D3(BJ)": 85.5, "ωB97M-V in C-PCM": 103.6}, {"member": "HO₂⁻, keeping its O–O bond", "ωB97M-V": 45.5, "PBE0-D3(BJ)": 52.7, "LC-ωPBE-D3(BJ)": 53.8, "CCSD(T)": 54.4, "ωB97M-V in C-PCM": 41.9}]}, {"quantity": "the free energy of the whole reaction with the neutral reagent, between separate molecules with no explicit water at 25 °C, in kJ/mol", "methods_and_checks": ["Each cluster is a free molecule, whose name gives the bond that breaks after a dash, or as atoms 1 and 2 of its SMILES, and one step's rate isn't a film's etch rate. The functionals' values are def2-TZVPD single points by PySCF 2.15.1, in SMD water unless another continuum is named, on B3LYP-D4's structures, which a learned potential proposed, and with B3LYP-D4's vibrations. Any CCSD(T) is Psi4 1.11's DLPNO, with MP2's correction to the basis limit and ωB97M-V's solvation. The separate reactants are the cluster alone, and the etchant with its waters, each at 1 mol/L but for water, which is pure.", "Against eight measured equilibria, ωB97M-V's net reactions are 28 kJ/mol (109%) too favourable for the four in which HF replaces a borate's OH, and 6 (47%) off on average for the rest.", "Against the NBS tables (Wagman et al., J. Phys. Chem. Ref. Data 11, Suppl. 2, 1982), ωB97M-V in SMD hydrates a lone HF 14 kJ/mol (43%) too weakly, and a water 4 kJ/mol (16%) too strongly, which by itself makes the side with HF too high."], "members": [{"member": "water", "ωB97M-V": 31.5, "PBE0-D3(BJ)": 28.7, "r²SCAN-D4": 32.1, "LC-ωPBE-D3(BJ)": 29.7, "CCSD(T)": 30.8, "ωB97M-V in C-PCM": 28.6}, {"member": "H₃PO₄", "ωB97M-V": 31.5, "PBE0-D3(BJ)": 29.1, "r²SCAN-D4": 36.1, "LC-ωPBE-D3(BJ)": 25.6, "CCSD(T)": 29.4, "ωB97M-V in C-PCM": 30.9}, {"member": "NH₃", "ωB97M-V": 66.4, "PBE0-D3(BJ)": 60.1, "r²SCAN-D4": 68.8, "LC-ωPBE-D3(BJ)": 61.0, "CCSD(T)": 64.6, "ωB97M-V in C-PCM": 68.7}], "agreement": {"margin": 4.0, "all methods": {"on_each_member's_sign": {"agree": 3, "disagree": 0}, "on_each_pair's_order": {"agree": 2, "disagree": 0, "too_close_to_tell": 1}}, "PBE0-D3(BJ) against ωB97M-V": {"on_each_member's_sign": {"agree": 3, "disagree": 0}, "on_each_pair's_order": {"agree": 2, "disagree": 0, "too_close_to_tell": 1}, "mean_difference": -3.83, "mean_absolute_difference_as_percent_of_the_mean_size": 8.9, "mean_absolute_difference_in_changes_between_members_as_percent_of_their_mean_size": 11.2}, "r²SCAN-D4 against ωB97M-V": {"on_each_member's_sign": {"agree": 3, "disagree": 0}, "on_each_pair's_order": {"agree": 2, "disagree": 0, "too_close_to_tell": 1}, "mean_difference": 2.53, "mean_absolute_difference_as_percent_of_the_mean_size": 5.9, "mean_absolute_difference_in_changes_between_members_as_percent_of_their_mean_size": 11.5}, "LC-ωPBE-D3(BJ) against ωB97M-V": {"on_each_member's_sign": {"agree": 3, "disagree": 0}, "on_each_pair's_order": {"agree": 2, "disagree": 0, "too_close_to_tell": 1}, "mean_difference": -4.37, "mean_absolute_difference_as_percent_of_the_mean_size": 10.1, "mean_absolute_difference_in_changes_between_members_as_percent_of_their_mean_size": 11.7}, "CCSD(T) against ωB97M-V": {"on_each_member's_sign": {"agree": 3, "disagree": 0}, "on_each_pair's_order": {"agree": 2, "disagree": 0, "too_close_to_tell": 1}, "mean_difference": -1.53, "mean_absolute_difference_as_percent_of_the_mean_size": 3.6, "mean_absolute_difference_in_changes_between_members_as_percent_of_their_mean_size": 4.0}, "ωB97M-V in C-PCM against ωB97M-V": {"on_each_member's_sign": {"agree": 3, "disagree": 0}, "on_each_pair's_order": {"agree": 2, "disagree": 0, "too_close_to_tell": 1}, "mean_difference": -0.4, "mean_absolute_difference_as_percent_of_the_mean_size": 4.5, "mean_absolute_difference_in_changes_between_members_as_percent_of_their_mean_size": 14.9}}}]}